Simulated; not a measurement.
{"formula": "Sr2Ru3B5", "space_group": "C2", "property": "Mössbauer parameters", "of": {"nucleus": "99Ru"}, "method": {"name": "r²SCAN", "program": "dft", "known_error": "In our tests its isomer shifts missed 11 measured ones by 0.06 mm/s on average, of a range of 1.9."}, "notes": ["The parameters are for atoms at rest. Velocities are for the γ ray of 89.4 keV. The coupling is eQVzz, for the excited level's tabulated quadrupole moment Q of +231 mb (Stone, IAEA, INDC(NDS)-0833, 2021). A site's number counts its element's sites in the structure's order.", "The isomer shift is against Ru metal, from the density at the nucleus by a straight line that is fitted to the measured shifts of 11 sites. Four of those are complex ions, which we calculated in salts of our own choice. We haven't compared this nucleus's calculated couplings with measured ones."], "structure": {"cell": {"a": 10.722, "b": 4.093, "c": 7.937, "beta": 123.76}, "sites": [["Sr", "4c", 0.1655, 0, 0.7704], ["Ru", "2a", 0, 0.227, 0], ["Ru", "4c", 0.1351, 0.4923, 0.4074], ["B", "2b", 0, 0.4982, 0.5], ["B", "4c", 0.0362, 0.7314, 0.1232], ["B", "4c", 0.146, 0.0108, 0.3152]], "relaxed_in": "r²SCAN", "starting_structure": "a calculated one from the Alexandria database"}, "values": {"sites": {"Ru1": {"isomer_shift_mm_per_s": -0.18, "quadrupole_coupling_mm_per_s": 0.92, "Vzz_1e21_V_per_m2": 11.9, "asymmetry": 0.35, "Vzz_axis": "along a"}, "Ru2": {"isomer_shift_mm_per_s": -0.01, "quadrupole_coupling_mm_per_s": 0.47, "Vzz_1e21_V_per_m2": 6.1, "asymmetry": 0.74, "Vzz_axis": "at 13° to its shortest bond (to B)"}}, "mean_isomer_shift_mm_per_s": -0.07}, "ground_state": {"method": "r²SCAN", "program": "dft", "energy_above_hull_meV_per_atom": 21, "magnetic_order": "none"}, "notes_on_the_results": {"notes": ["By Löwdin's projections, Ru1's d orbitals hold 7.23 electrons, and dxy + dx²−y² − (dxz + dyz)/2 − dz² is −0.60, with z along the axis of Vzz; Ru2's d orbitals hold 7.15 electrons, and dxy + dx²−y² − (dxz + dyz)/2 − dz² is −0.12, with z along the axis of Vzz. These counts move charge from anions to cations, so they compare only between sites with like neighbours, and to about 0.03 electron. A positive imbalance makes Vzz more positive, but uneven p orbitals, which aren't counted, often outweigh it."]}, "run_times": {"this_property": ["r²SCAN single point with electric field gradients, 2 runs (10 atoms): 25 s (1,344 k-points) and 39 s (2,673 k-points) on 16 vCPUs.", "r²SCAN single point (10 atoms, 672 k-points): 16 s on 16 vCPUs (AMD EPYC).", "Together these used 21 vCPU-minutes."]}}